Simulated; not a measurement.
{"formula": "Sr2MgPt4Sb3", "space_group": "P-4m2", "property": "relaxed structure and formation energy", "method": {"name": "r²SCAN", "program": "our DFT code", "known_error": "On compounds other than oxides and halides in our tests, it missed measured formation enthalpies by 0.06 eV per atom and volumes by 1.6% on average. Its competing phases and elements may have used any of our builds. Put on one zero, their energies agreed within 0.13 meV per atom in nine of ten, but about one magnetic run in fifty ended in another state."}, "notes": ["A learned potential took the relaxation's first steps, and DFT finished it. No distortion of lower symmetry was looked for, except any that an order of spins or orbitals brings, so the crystal may be unstable against one.", "The values with spin–orbit coupling rest on a further run, with no atom moved. All the others leave it out. In our tests on six compounds, our DFT code and VASP differed by 0.01 eV per atom on average in the coupling's effect on the formation energy.", "The hull is built from a list of measured and predicted phases of these elements, in the same method. Most of those were relaxed by a learned potential and then loosely by DFT, which in a few left the potential's cell as it was.", "In our tests the cohesive energies of 22 transition metals missed by 0.4 eV per atom on average, and a compound carries its elements' errors in proportion.", "The states at the Fermi level are averaged over about 0.1 eV.", "A label such as Pt1 counts that element's sites, in the structure's order.", "Our list of phases has no other structure of this formula, so none was compared."], "values": {"formation_energy_eV_per_atom": -0.913, "energy_above_hull_meV_per_atom": 24, "cohesive_energy_eV_per_atom": 4.48, "band_gap_eV": 0.0, "states_at_fermi_level_per_eV_per_atom": 0.4, "unenhanced_sommerfeld_coefficient_mJ_per_K2_per_mol_of_atoms": 0.95, "density_g_per_cm3": 9.84, "volume_Å3_per_atom": 22.71, "magnetic_order": "none", "formation_energy_with_spin_orbit_eV_per_atom": -0.879, "band_gap_with_spin_orbit_eV": 0.0, "states_at_fermi_level_with_spin_orbit_per_eV_per_atom": 0.41, "dimensions_of_bonding": 3, "is_polar": false, "nearest_neighbours_Å": {"Pt–Sb": 2.62, "Mg–Pt": 2.67, "Sr–Pt": 3.47}, "neighbours": {"Sr": "8 Pt (4 at 3.47 and 4 at 3.54 Å), 6 Sb (4 at 3.47 and 2 at 3.60 Å) and 2 Mg at 3.60 Å [1 more Sb at 3.98 Å]", "Mg": "4 Pt at 2.67 Å, 4 Sb at 3.25 Å and 4 Sr at 3.60 Å [distorted cuboctahedron]", "Pt1 and Pt2": "4 Sb at 2.68 Å, 4 Pt at 3.25 Å and 4 Sr at 3.47 Å", "Pt3": "3 Sb (1 at 2.62 and 2 at 2.67 Å), 2 Mg at 2.67 Å and 4 Sr at 3.54 Å", "Sb1": "4 Pt at 2.67 Å, 4 Mg at 3.25 Å and 4 Sr at 3.60 Å [distorted cuboctahedron]", "Sb2": "5 Pt (1 at 2.62 and 4 at 2.68 Å) and 4 Sr at 3.47 Å [1 more Sr at 3.98 Å]"}, "lowest_mixture_of_other_formulas": [{"formula": "SrPtSb", "space_group": "I4_1md", "share_of_atoms": 0.54, "formation_energy_eV_per_atom": -1.09, "structure_is_from": "Alexandria"}, {"formula": "SrPt4Sb6", "space_group": "C2/c", "share_of_atoms": 0.22, "formation_energy_eV_per_atom": -0.691, "structure_is_by_analogy": true}, {"formula": "MgPt", "space_group": "P4/mmm", "share_of_atoms": 0.16, "formation_energy_eV_per_atom": -0.912, "structure_is_by_analogy": true}, {"formula": "MgPt3", "space_group": "Pm-3m", "share_of_atoms": 0.08, "formation_energy_eV_per_atom": -0.625, "structure_is_from": "the Materials Project"}], "energy_above_that_mixture_meV_per_atom": 24}, "structure": {"cell": {"a": 4.599, "c": 10.737}, "sites": [["Sr", "2g", 0, 0.5, 0.2579], ["Mg", "1a", 0, 0, 0], ["Pt", "1c", 0.5, 0.5, 0.5], ["Pt", "1d", 0, 0, 0.5], ["Pt", "2g", 0, 0.5, 0.8728], ["Sb", "1b", 0.5, 0.5, 0], ["Sb", "2g", 0, 0.5, 0.6287]], "relaxed_in": "r²SCAN", "before_relaxation": {"source": "a calculated one from the Alexandria database", "space_group": "P-4m2", "cell": {"a": 4.658, "c": 10.695}, "sites": [["Sr", "2g", 0, 0.5, 0.2582], ["Mg", "1a", 0, 0, 0], ["Pt", "1c", 0.5, 0.5, 0.5], ["Pt", "1d", 0, 0, 0.5], ["Pt", "2g", 0, 0.5, 0.8745], ["Sb", "1b", 0.5, 0.5, 0], ["Sb", "2g", 0, 0.5, 0.6279]]}}, "notes_on_the_results": {"notes": ["The formation energy is relative to fcc Sr (ferromagnetic in r²SCAN, unlike the real metal; the moments lower that metal by about 8 meV per Sr atom), hcp Mg, fcc Pt and rhombohedral Sb.", "No lower state came from starting with parallel or opposed spins."]}, "run_times": {"relaxation_and_ground_state": ["The learned potential PET-MAD, first guess at the structure, which DFT may not use (10 atoms): 14 s on 4 vCPUs (AMD EPYC).", "Our DFT code, r²SCAN single point, 8 runs: from 14 s (10 atoms, 144 k-points, light settings) to 45 s (20 atoms, 72 k-points, spin-polarised, light settings) on 4 vCPUs (AMD EPYC), summing to 3.4 min.", "Our DFT code, r²SCAN single point, 2 runs (20 atoms, 72 k-points, spin-polarised, light settings): 29 to 31 s each on 16 vCPUs (AMD EPYC).", "Our DFT code, r²SCAN relaxation, 2 runs (10 atoms): 14 s (192 k-points, 5 steps) and 19 s (384 k-points, 4 steps) on 16 vCPUs (AMD EPYC).", "Our DFT code, r²SCAN single point with band energies (10 atoms, 196 k-points, bands at 121 k-points): 19 s on 16 vCPUs (AMD EPYC).", "Our DFT code, r²SCAN single point with density of states (10 atoms, 147 k-points, 1,176-point k-mesh for the density of states): 18 s on 16 vCPUs (AMD EPYC).", "Our DFT code, r²SCAN+SOC single point with density of states (10 atoms, 147 k-points, 1,176-point k-mesh for the density of states): 46 s on 16 vCPUs (AMD EPYC).", "Together these used 61 vCPU-minutes."]}}